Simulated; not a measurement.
{"formula": "Bi2Fe4O9", "space_group": "Pbam", "property": "infrared spectrum", "method": {"name": "r²SCAN+U (U = 2.5 eV on Fe), from the harmonic vibrations at Γ and the Born charges, with those charges from Berry phases, and with the electronic permittivity in PBEsol+U (U = 3.5 eV on Fe)", "program": "dft", "known_error": "In our tests of r²SCAN on 200 measured infrared and Raman lines of 41 crystals, half of the frequencies were within 1.6% and nine in ten within 7%, soft ones worst, but no intensity was compared with a measurement; none of those tests was on a magnet."}, "notes": ["By symmetry, the optical modes are 12Ag + 12B1g + 9B2g + 9B3g, seen in Raman spectra alone; 8B1u + 14B2u + 14B3u, seen in infrared spectra alone; and 9Au, seen in neither.", "Only a few kinds of bond are examined in naming a mode's motion, so it may also stretch others.", "The magnetic order has less symmetry than the atoms, and the modes are averaged over its domains, so any splitting that it causes is left out.", "The lines are at their harmonic, transverse frequencies. Stability away from Γ wasn't calculated. Intensities are areas, averaged over directions and for a mole of the formula as it's written. A relative one has the largest as 100, and is null where symmetry forbids the line. Brackets give the direction of the field that is absorbed. Only the main shares of the kinetic energy are given.", "The values leave out spin–orbit coupling.", "The remaining notes are on the crystal's structure and ground state.", "In our tests on oxides, the gap in r²SCAN with a U missed measured ones by 0.5 eV on average, and was about as often too wide as too narrow.", "r²SCAN+U can choose the wrong magnetic order, or give one to a crystal that really has none."], "caution": "Some of these results are doubtful; see the notes after them.", "structure": {"cell": {"a": 8.036, "b": 8.462, "c": 6.036}, "sites": [["Bi", "4g", 0.1796, 0.3245, 0], ["Fe", "4e", 0, 0, 0.2592], ["Fe", "4h", 0.1474, 0.6637, 0.5], ["O", "2d", 0, 0.5, 0.5], ["O", "4g", 0.1503, 0.0692, 0], ["O", "4h", 0.134, 0.0931, 0.5], ["O", "8i", 0.1304, 0.7938, 0.2415]], "relaxed_in": "r²SCAN+U (U = 2.5 eV on Fe)", "starting_structure": "a calculated one from the Materials Project"}, "values": {"infrared_active_lines": 36, "strongest_line_cm-1": 337, "its_intensity_km_per_mol": 2156, "total_intensity_km_per_mol": 14557, "highest_polar_longitudinal_frequency_cm-1": 831, "lines": [{"frequency_cm-1": 45, "symmetry": "Au", "relative_intensity": null, "raman_active": false, "kinetic_energy": "Bi 62%, O 26%"}, {"frequency_cm-1": 60, "symmetry": "B3g", "relative_intensity": null, "raman_active": true, "kinetic_energy": "Bi 86%"}, {"frequency_cm-1": 64, "symmetry": "B2g", "relative_intensity": null, "raman_active": true, "kinetic_energy": "Bi 88%"}, {"frequency_cm-1": 67, "symmetry": "B2u (∥ b)", "relative_intensity": 2, "raman_active": false, "kinetic_energy": "Bi 75%"}, {"frequency_cm-1": 83, "symmetry": "Ag", "relative_intensity": null, "raman_active": true, "kinetic_energy": "Bi 89%"}, {"frequency_cm-1": 90, "symmetry": "B3u (∥ a)", "relative_intensity": 1, "raman_active": false, "kinetic_energy": "Bi 73%"}, {"frequency_cm-1": 90, "symmetry": "Ag", "relative_intensity": null, "raman_active": true, "kinetic_energy": "Bi 97%"}, {"frequency_cm-1": 92, "symmetry": "B1g", "relative_intensity": null, "raman_active": true, "kinetic_energy": "Bi 80%, O 17%"}, {"frequency_cm-1": 110, "symmetry": "B2u (∥ b)", "relative_intensity": 0, "raman_active": false, "kinetic_energy": "Fe 50%, O 41%"}, {"frequency_cm-1": 113, "symmetry": "B1g", "relative_intensity": null, "raman_active": true, "kinetic_energy": "Bi 89%"}, {"frequency_cm-1": 116, "symmetry": "B1u (∥ c)", "relative_intensity": 0, "raman_active": false, "kinetic_energy": "O 45%, Fe 38%, Bi 16%"}, {"frequency_cm-1": 121, "symmetry": "B3u (∥ a)", "relative_intensity": 4, "raman_active": false, "kinetic_energy": "O 50%, Fe 30%, Bi 20%"}, {"frequency_cm-1": 122, "symmetry": "B1u (∥ c)", "relative_intensity": 8, "raman_active": false, "kinetic_energy": "O 70%, Bi 21%"}, {"frequency_cm-1": 128, "symmetry": "Au", "relative_intensity": null, "raman_active": false, "kinetic_energy": "Fe 57%, O 43%"}, {"frequency_cm-1": 129, "symmetry": "B3g", "relative_intensity": null, "raman_active": true, "kinetic_energy": "O 52%, Fe 45%"}, {"frequency_cm-1": 130, "symmetry": "B2u (∥ b)", "relative_intensity": 8, "raman_active": false, "kinetic_energy": "Bi 42%, Fe 37%, O 21%"}, {"frequency_cm-1": 138, "symmetry": "Au", "relative_intensity": null, "raman_active": false, "kinetic_energy": "O 54%, Bi 29%, Fe 18%"}, {"frequency_cm-1": 145, "symmetry": "B3u (∥ a)", "relative_intensity": 3, "raman_active": false, "kinetic_energy": "Fe 56%, Bi 25%, O 19%"}, {"frequency_cm-1": 157, "symmetry": "B3u (∥ a)", "relative_intensity": 0, "raman_active": false, "kinetic_energy": "O 49%, Fe 45%"}, {"frequency_cm-1": 160, "symmetry": "B2g", "relative_intensity": null, "raman_active": true, "kinetic_energy": "Fe 88%"}, {"frequency_cm-1": 172, "symmetry": "Au", "relative_intensity": null, "raman_active": false, "kinetic_energy": "O 66%, Fe 30%"}, {"frequency_cm-1": 172, "symmetry": "B2g", "relative_intensity": null, "raman_active": true, "kinetic_energy": "O 52%, Fe 47%"}, {"frequency_cm-1": 184, "symmetry": "B3g", "relative_intensity": null, "raman_active": true, "kinetic_energy": "Fe 86%"}, {"frequency_cm-1": 187, "symmetry": "B2u (∥ b)", "relative_intensity": 0, "raman_active": false, "kinetic_energy": "O 62%, Fe 37%"}, {"frequency_cm-1": 194, "symmetry": "B1u (∥ c)", "relative_intensity": 8, "raman_active": false, "kinetic_energy": "O 54%, Fe 44%"}, {"frequency_cm-1": 206, "symmetry": "B3g", "relative_intensity": null, "raman_active": true, "kinetic_energy": "Fe 67%, O 30%"}, {"frequency_cm-1": 206, "symmetry": "B1g", "relative_intensity": null, "raman_active": true, "kinetic_energy": "Fe 69%, O 22%"}, {"frequency_cm-1": 206, "symmetry": "B3u (∥ a)", "relative_intensity": 2, "raman_active": false, "kinetic_energy": "O 55%, Fe 37%"}, {"frequency_cm-1": 207, "symmetry": "B2g", "relative_intensity": null, "raman_active": true, "kinetic_energy": "Fe 61%, O 37%"}, {"frequency_cm-1": 211, "symmetry": "Ag", "relative_intensity": null, "raman_active": true, "kinetic_energy": "Fe 78%, O 21%"}, {"frequency_cm-1": 219, "symmetry": "B1g", "relative_intensity": null, "raman_active": true, "kinetic_energy": "O 84%"}, {"frequency_cm-1": 222, "symmetry": "B2u (∥ b)", "relative_intensity": 10, "raman_active": false, "kinetic_energy": "O 70%, Fe 30%"}, {"frequency_cm-1": 227, "symmetry": "Ag", "relative_intensity": null, "raman_active": true, "kinetic_energy": "O 83%"}, {"frequency_cm-1": 239, "symmetry": "B2u (∥ b)", "relative_intensity": 7, "raman_active": false, "kinetic_energy": "Fe 56%, O 36%"}, {"frequency_cm-1": 272, "symmetry": "Au", "relative_intensity": null, "raman_active": false, "kinetic_energy": "O 58%, Fe 40%"}, {"frequency_cm-1": 281, "symmetry": "Ag", "relative_intensity": null, "raman_active": true, "kinetic_energy": "O 80%, Fe 18%"}, {"frequency_cm-1": 282, "symmetry": "B3u (∥ a)", "relative_intensity": 24, "raman_active": false, "kinetic_energy": "O 54%, Fe 41%"}, {"frequency_cm-1": 295, "symmetry": "B1u (∥ c)", "relative_intensity": 14, "raman_active": false, "kinetic_energy": "Fe 48%, O 47%"}, {"frequency_cm-1": 296, "symmetry": "B2g", "relative_intensity": null, "raman_active": true, "kinetic_energy": "Fe 61%, O 33%"}, {"frequency_cm-1": 304, "symmetry": "B3u (∥ a)", "relative_intensity": 2, "raman_active": false, "kinetic_energy": "O 75%, Fe 21%"}, {"frequency_cm-1": 304, "symmetry": "B1g", "relative_intensity": null, "raman_active": true, "kinetic_energy": "O 65%, Fe 32%"}, {"frequency_cm-1": 307, "symmetry": "B3g", "relative_intensity": null, "raman_active": true, "kinetic_energy": "Fe 74%, O 21%"}, {"frequency_cm-1": 309, "symmetry": "B2u (∥ b)", "relative_intensity": 12, "raman_active": false, "kinetic_energy": "O 73%, Fe 26%"}, {"frequency_cm-1": 321, "symmetry": "Ag", "relative_intensity": null, "raman_active": true, "kinetic_energy": "O 84%, Fe 16%"}, {"frequency_cm-1": 325, "symmetry": "B3g", "relative_intensity": null, "raman_active": true, "kinetic_energy": "O 98%", "motion": "stretches Fe–O"}, {"frequency_cm-1": 332, "symmetry": "Ag", "relative_intensity": null, "raman_active": true, "kinetic_energy": "Fe 62%, O 35%"}, {"frequency_cm-1": 337, "symmetry": "B2g", "relative_intensity": null, "raman_active": true, "kinetic_energy": "O 86%", "motion": "stretches Fe–O"}, {"frequency_cm-1": 337, "symmetry": "B3u (∥ a)", "relative_intensity": 33, "raman_active": false, "kinetic_energy": "O 54%, Fe 45%"}, {"frequency_cm-1": 337, "symmetry": "B1u (∥ c)", "relative_intensity": 100, "raman_active": false, "kinetic_energy": "O 80%, Fe 20%", "motion": "stretches Fe–O"}, {"frequency_cm-1": 340, "symmetry": "Au", "relative_intensity": null, "raman_active": false, "kinetic_energy": "O 77%, Fe 23%", "motion": "stretches Fe–O"}, {"frequency_cm-1": 348, "symmetry": "B3u (∥ a)", "relative_intensity": 16, "raman_active": false, "kinetic_energy": "O 52%, Fe 44%"}, {"frequency_cm-1": 350, "symmetry": "B2u (∥ b)", "relative_intensity": 67, "raman_active": false, "kinetic_energy": "O 62%, Fe 33%"}, {"frequency_cm-1": 361, "symmetry": "B2u (∥ b)", "relative_intensity": 2, "raman_active": false, "kinetic_energy": "Fe 50%, O 49%"}, {"frequency_cm-1": 364, "symmetry": "B1g", "relative_intensity": null, "raman_active": true, "kinetic_energy": "Fe 79%, O 19%"}, {"frequency_cm-1": 371, "symmetry": "Ag", "relative_intensity": null, "raman_active": true, "kinetic_energy": "Fe 90%"}, {"frequency_cm-1": 373, "symmetry": "Au", "relative_intensity": null, "raman_active": false, "kinetic_energy": "O 90%", "motion": "stretches Fe–O"}, {"frequency_cm-1": 377, "symmetry": "B1g", "relative_intensity": null, "raman_active": true, "kinetic_energy": "Fe 81%, O 18%"}, {"frequency_cm-1": 392, "symmetry": "B3g", "relative_intensity": null, "raman_active": true, "kinetic_energy": "O 94%", "motion": "stretches Fe–O"}, {"frequency_cm-1": 393, "symmetry": "B2u (∥ b)", "relative_intensity": 85, "raman_active": false, "kinetic_energy": "O 94%"}, {"frequency_cm-1": 425, "symmetry": "B1u (∥ c)", "relative_intensity": 13, "raman_active": false, "kinetic_energy": "O 98%", "motion": "stretches Fe–O"}, {"frequency_cm-1": 427, "symmetry": "B1g", "relative_intensity": null, "raman_active": true, "kinetic_energy": "O 95%"}, {"frequency_cm-1": 429, "symmetry": "B2g", "relative_intensity": null, "raman_active": true, "kinetic_energy": "O 90%", "motion": "stretches Fe–O"}, {"frequency_cm-1": 431, "symmetry": "Ag", "relative_intensity": null, "raman_active": true, "kinetic_energy": "O 92%", "motion": "stretches Fe–O"}, {"frequency_cm-1": 448, "symmetry": "B2g", "relative_intensity": null, "raman_active": true, "kinetic_energy": "O 96%", "motion": "stretches Fe–O"}, {"frequency_cm-1": 468, "symmetry": "B3g", "relative_intensity": null, "raman_active": true, "kinetic_energy": "O 97%", "motion": "stretches Fe–O"}, {"frequency_cm-1": 479, "symmetry": "B3u (∥ a)", "relative_intensity": 36, "raman_active": false, "kinetic_energy": "O 90%", "motion": "stretches Fe–O"}, {"frequency_cm-1": 516, "symmetry": "B3u (∥ a)", "relative_intensity": 4, "raman_active": false, "kinetic_energy": "O 95%"}, {"frequency_cm-1": 516, "symmetry": "B1g", "relative_intensity": null, "raman_active": true, "kinetic_energy": "O 96%"}, {"frequency_cm-1": 531, "symmetry": "B1u (∥ c)", "relative_intensity": 5, "raman_active": false, "kinetic_energy": "O 98%", "motion": "stretches Fe–O"}, {"frequency_cm-1": 532, "symmetry": "B2u (∥ b)", "relative_intensity": 2, "raman_active": false, "kinetic_energy": "O 90%", "motion": "stretches Fe–O"}, {"frequency_cm-1": 534, "symmetry": "Au", "relative_intensity": null, "raman_active": false, "kinetic_energy": "O 95%", "motion": "stretches Fe–O"}, {"frequency_cm-1": 537, "symmetry": "B1g", "relative_intensity": null, "raman_active": true, "kinetic_energy": "O 95%", "motion": "stretches Fe–O"}, {"frequency_cm-1": 545, "symmetry": "Ag", "relative_intensity": null, "raman_active": true, "kinetic_energy": "O 95%", "motion": "stretches Fe–O"}, {"frequency_cm-1": 563, "symmetry": "B3g", "relative_intensity": null, "raman_active": true, "kinetic_energy": "O 88%", "motion": "stretches Fe–O"}, {"frequency_cm-1": 570, "symmetry": "B2g", "relative_intensity": null, "raman_active": true, "kinetic_energy": "O 91%", "motion": "stretches Fe–O"}, {"frequency_cm-1": 575, "symmetry": "B1u (∥ c)", "relative_intensity": 69, "raman_active": false, "kinetic_energy": "O 89%", "motion": "stretches Fe–O"}, {"frequency_cm-1": 585, "symmetry": "Au", "relative_intensity": null, "raman_active": false, "kinetic_energy": "O 93%", "motion": "stretches Fe–O"}, {"frequency_cm-1": 610, "symmetry": "B2u (∥ b)", "relative_intensity": 21, "raman_active": false, "kinetic_energy": "O 89%", "motion": "stretches Fe–O"}, {"frequency_cm-1": 626, "symmetry": "B3u (∥ a)", "relative_intensity": 69, "raman_active": false, "kinetic_energy": "O 87%", "motion": "stretches Fe–O"}, {"frequency_cm-1": 642, "symmetry": "B2u (∥ b)", "relative_intensity": 9, "raman_active": false, "kinetic_energy": "O 91%", "motion": "stretches Fe–O"}, {"frequency_cm-1": 649, "symmetry": "B3u (∥ a)", "relative_intensity": 10, "raman_active": false, "kinetic_energy": "O 94%", "motion": "stretches Fe–O"}, {"frequency_cm-1": 651, "symmetry": "Ag", "relative_intensity": null, "raman_active": true, "kinetic_energy": "O 93%", "motion": "stretches Fe–O"}, {"frequency_cm-1": 675, "symmetry": "B1g", "relative_intensity": null, "raman_active": true, "kinetic_energy": "O 92%", "motion": "stretches Fe–O"}, {"frequency_cm-1": 728, "symmetry": "Ag", "relative_intensity": null, "raman_active": true, "kinetic_energy": "O 94%", "motion": "stretches Fe–O"}, {"frequency_cm-1": 745, "symmetry": "B1g", "relative_intensity": null, "raman_active": true, "kinetic_energy": "O 93%", "motion": "stretches Fe–O"}, {"frequency_cm-1": 817, "symmetry": "B2u (∥ b)", "relative_intensity": 18, "raman_active": false, "kinetic_energy": "O 92%", "motion": "stretches Fe–O"}, {"frequency_cm-1": 821, "symmetry": "B3u (∥ a)", "relative_intensity": 11, "raman_active": false, "kinetic_energy": "O 92%", "motion": "stretches Fe–O"}]}, "ground_state": {"method": "r²SCAN+U", "program": "dft", "energy_above_hull_meV_per_atom": 0, "magnetic_order": "antiferromagnetic"}, "notes_on_the_results": {"notes": ["HSE06 gave no electronic permittivity. One of its runs stopped before its end. So PBEsol stood in for HSE06, with a U of 3.5 eV on Fe. In our tests PBEsol+U's value was 8 to 34% above HSE06's in seven magnets, and 81% in one with a narrow gap, so it doesn't compare well with another crystal's in HSE06.", "The second strongest line, at 393 cm⁻¹, is 85% as strong as the strongest, so a small error could make them change places.", "The Born charges, as means over directions and each element's atoms, are 3.95 for Bi, 3.56 for Fe and −2.46 for O. A line's dipole needn't follow from the mean Born charges, since their principal values run from 3.06 to 5.40 for Bi and from −4.05 to −1.24 for O.", "The remaining notes are on the crystal's structure and ground state.", "The crystal's relaxation began in space group Pnma with 60 atoms in the primitive cell, and ended within 0.03 Å of the higher symmetry of space group Pbam.", "In its magnetic order, a distortion shifts atoms by up to 0.01 Å, which is averaged out in the structure that is given."]}, "run_times": {"this_property": ["r²SCAN+U finite-difference Γ-point phonons with their ground state (60 atoms, 24 k-points, spin-polarised): 4.5 h on 16 vCPUs (AMD EPYC).", "r²SCAN+U single point with Berry-phase polarisation, 55 runs (60 atoms, 36 k-points, spin-polarised): 13 to 32 min each on 16 vCPUs, summing to 19 h.", "HSE06 single point (60 atoms, 8 k-points, spin-polarised): 3.6 min on 16 vCPUs (AMD EPYC).", "HSE06 DFPT permittivity and Born charges with their ground state, unfinished (60 atoms, 8 k-points, spin-polarised): 10 h on 32 vCPUs (AMD EPYC).", "PBEsol+U single point, 3 runs (spin-polarised): from 57 s (120 atoms, 8 k-points) to 2.7 min (120 atoms, 45 k-points) on 16 vCPUs (AMD EPYC), summing to 4.6 min.", "PBEsol+U single point with band energies, 2 runs (60 atoms, 54 k-points, spin-polarised): 2.4 min (bands at 27 k-points) and 2.5 min (bands at 40 k-points) on 16 vCPUs (AMD EPYC).", "PBEsol+U DFPT permittivity and Born charges with their ground state (60 atoms, 24 k-points, 96-point k-mesh for the field's response in a reduced basis, spin-polarised): 25 min on 32 vCPUs (AMD EPYC).", "Together these used 711 vCPU-hours."]}}